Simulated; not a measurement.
{"series": "one of the bonds at site 90 in a stack of SiO₂ on Si(001) (model 3), and in stacks of the same bonding, by the stack's biaxial strain", "what_changes": "the stack's biaxial strain", "about": "These values are gathered from the members' own records, and the series may have further members that aren't given here. A pair of members is compared in the methods that have both. The methods disagree on it if two put it in opposite orders, each by more than any stated margin, and it's otherwise too close to tell if one is within that margin. Signs are counted likewise. A percentage is null where the mean size is within the margin. Agreement between methods doesn't show that they're right.", "quantities": [{"quantity": "the level +2/0, in eV over the valence edge that each member names", "methods_and_checks": [{"for": ["-1.5%: one of the stack's own Si–Si bonds, 1.5 Å into the Si from interface 1, squeezed Si(001) under SiO₂ (at Si90), from the valence edge of Si"], "about": "Plane-wave PAW DFT, with waves that fade out about a cutoff of 510 eV and end at 561, the one k-point (¼, ¼, ¼) and 0.01 eV of Gaussian smearing. The meta-GGA r²SCAN and the screened hybrid HSE06 each relaxed all the atoms, at a fixed lattice. Each cell is a periodic stack of 200 to 350 atoms or so, and a charge's images are corrected for in a model of layered dielectrics. Each charge has the lowest form that a search found near that site with the charge kept at the defect. Where a level lies outside the stack's gap, one of its charges is only metastable, and may lie several eV over a form that gives its carrier to the bands. A layer's band edges are calculated apart, in the same functional on a k-mesh, and lined up by the potential at its inner atoms. They are the bulk material's, and lack a thin layer's confinement, though a monolayer's are those of the lone sheet. A crystal's have r²SCAN's shift from spin–orbit coupling, which nothing else has, and a glass's lie in the tails of its bands. Against 10 measured levels of dangling bonds at Si and SiC under SiO₂, HSE06 was 0.58 eV off on average (28% of the gap). That failed our check, as it did no better between like cases than predicting no change. On Si its +1/0 levels were on average 0.31 eV too low (28%), and its 0/−1 levels 0.13 eV too high (12%). On SiC those of a C adatom over a second-layer C, which may not be the measured centre, were 2.01 eV too high (62%). Against 46 measured levels of main-group defects in bulk crystals, placed in the middle of such stacks' channels, HSE06 gave a value for 43, and was 0.13 eV off on average (7% of the gap). That missed our marks, but beat predicting no change between like cases. Against 24 measured levels of transition metals placed likewise, HSE06 was 0.18 eV off on average (13% of the gap). That passed our check. Against 9 measured levels in insulators, which are less surely assigned, HSE06 gave a value for 7, and was 0.54 eV off on average (8% of the insulator's calculated gap), mostly too low. That missed our marks, but beat predicting no change between like cases. Against 36 measured valence offsets at insulators, HSE06 was 0.73 eV off on average (36% of their size), mostly too low. That missed our marks, but beat predicting no change between like cases. HSE06's isotropic hyperfine couplings were a median of 22% from 9 measured ones. That missed our marks, but beat predicting no change between like cases. On SiO₂ on squeezed Si(001): The disorder of so small a cell leaves a built-in field of about 0.5 V/nm in the film, in HSE06, which shifts its levels with depth."}, {"for": ["0%: one of the stack's own Si–Si bonds, 1.5 Å into the Si from interface 1, Si(001) under SiO₂ (at Si90), from the valence edge of Si"], "about": "Plane-wave PAW DFT, with waves that fade out about a cutoff of 510 eV and end at 561, the one k-point (¼, ¼, ¼) and 0.01 eV of Gaussian smearing. The meta-GGA r²SCAN and the screened hybrid HSE06 each relaxed all the atoms, at a fixed lattice. Each cell is a periodic stack of 200 to 350 atoms or so, and a charge's images are corrected for in a model of layered dielectrics. Each charge has the lowest form that a search found near that site with the charge kept at the defect. Where a level lies outside the stack's gap, one of its charges is only metastable, and may lie several eV over a form that gives its carrier to the bands. A layer's band edges are calculated apart, in the same functional on a k-mesh, and lined up by the potential at its inner atoms. They are the bulk material's, and lack a thin layer's confinement, though a monolayer's are those of the lone sheet. A crystal's have r²SCAN's shift from spin–orbit coupling, which nothing else has, and a glass's lie in the tails of its bands. Against 10 measured levels of dangling bonds at Si and SiC under SiO₂, HSE06 was 0.58 eV off on average (28% of the gap). That failed our check, as it did no better between like cases than predicting no change. On Si its +1/0 levels were on average 0.31 eV too low (28%), and its 0/−1 levels 0.13 eV too high (12%). On SiC those of a C adatom over a second-layer C, which may not be the measured centre, were 2.01 eV too high (62%). Against 46 measured levels of main-group defects in bulk crystals, placed in the middle of such stacks' channels, HSE06 gave a value for 43, and was 0.13 eV off on average (7% of the gap). That missed our marks, but beat predicting no change between like cases. Against 24 measured levels of transition metals placed likewise, HSE06 was 0.18 eV off on average (13% of the gap). That passed our check. Against 9 measured levels in insulators, which are less surely assigned, HSE06 gave a value for 7, and was 0.54 eV off on average (8% of the insulator's calculated gap), mostly too low. That missed our marks, but beat predicting no change between like cases. Against 36 measured valence offsets at insulators, HSE06 was 0.73 eV off on average (36% of their size), mostly too low. That missed our marks, but beat predicting no change between like cases. HSE06's isotropic hyperfine couplings were a median of 22% from 9 measured ones. That missed our marks, but beat predicting no change between like cases. On SiO₂ on Si(001) (model 3): The disorder of so small a cell leaves a built-in field of about 0.5 V/nm in the film, in HSE06, which shifts its levels with depth."}, {"for": ["+1.5%: one of the stack's own Si–Si bonds, 1.5 Å into the Si from interface 1, stretched Si(001) under SiO₂ (at Si90), from the valence edge of Si"], "about": "Plane-wave PAW DFT, with waves that fade out about a cutoff of 510 eV and end at 561, the one k-point (¼, ¼, ¼) and 0.01 eV of Gaussian smearing. The meta-GGA r²SCAN and the screened hybrid HSE06 each relaxed all the atoms, at a fixed lattice. Each cell is a periodic stack of 200 to 350 atoms or so, and a charge's images are corrected for in a model of layered dielectrics. Each charge has the lowest form that a search found near that site with the charge kept at the defect. Where a level lies outside the stack's gap, one of its charges is only metastable, and may lie several eV over a form that gives its carrier to the bands. A layer's band edges are calculated apart, in the same functional on a k-mesh, and lined up by the potential at its inner atoms. They are the bulk material's, and lack a thin layer's confinement, though a monolayer's are those of the lone sheet. A crystal's have r²SCAN's shift from spin–orbit coupling, which nothing else has, and a glass's lie in the tails of its bands. Against 10 measured levels of dangling bonds at Si and SiC under SiO₂, HSE06 was 0.58 eV off on average (28% of the gap). That failed our check, as it did no better between like cases than predicting no change. On Si its +1/0 levels were on average 0.31 eV too low (28%), and its 0/−1 levels 0.13 eV too high (12%). On SiC those of a C adatom over a second-layer C, which may not be the measured centre, were 2.01 eV too high (62%). Against 46 measured levels of main-group defects in bulk crystals, placed in the middle of such stacks' channels, HSE06 gave a value for 43, and was 0.13 eV off on average (7% of the gap). That missed our marks, but beat predicting no change between like cases. Against 24 measured levels of transition metals placed likewise, HSE06 was 0.18 eV off on average (13% of the gap). That passed our check. Against 9 measured levels in insulators, which are less surely assigned, HSE06 gave a value for 7, and was 0.54 eV off on average (8% of the insulator's calculated gap), mostly too low. That missed our marks, but beat predicting no change between like cases. Against 36 measured valence offsets at insulators, HSE06 was 0.73 eV off on average (36% of their size), mostly too low. That missed our marks, but beat predicting no change between like cases. HSE06's isotropic hyperfine couplings were a median of 22% from 9 measured ones. That missed our marks, but beat predicting no change between like cases. On SiO₂ on stretched Si(001): The disorder of so small a cell leaves a built-in field of about 0.5 V/nm in the film, in HSE06, which shifts its levels with depth."}], "members": [{"member": "-1.5%: one of the stack's own Si–Si bonds, 1.5 Å into the Si from interface 1, squeezed Si(001) under SiO₂ (at Si90), from the valence edge of Si", "note": "In r²SCAN charge 0 lies 0.26 eV lower, by its relaxation alone, once the clean stack itself has rebonded, which isn't counted here.", "HSE06": -0.6, "HISS": -0.5, "TASK": -1.01, "r²SCAN": -0.82}, {"member": "0%: one of the stack's own Si–Si bonds, 1.5 Å into the Si from interface 1, Si(001) under SiO₂ (at Si90), from the valence edge of Si", "HSE06": -0.69, "HISS": -0.6, "TASK": -1.11, "r²SCAN": -0.91}, {"member": "+1.5%: one of the stack's own Si–Si bonds, 1.5 Å into the Si from interface 1, stretched Si(001) under SiO₂ (at Si90), from the valence edge of Si", "HSE06": -0.91, "HISS": -0.82, "TASK": -1.31, "r²SCAN": -1.14}], "agreement": {"margin": 0.05, "HISS against HSE06": {"on_each_member's_sign": {"agree": 3, "disagree": 0}, "on_each_pair's_order": {"agree": 3, "disagree": 0}, "mean_difference": 0.0933, "mean_absolute_difference_as_percent_of_the_mean_size": 12.7, "mean_absolute_difference_in_changes_between_members_as_percent_of_their_mean_size": 3.2}, "TASK against HSE06": {"on_each_member's_sign": {"agree": 3, "disagree": 0}, "on_each_pair's_order": {"agree": 3, "disagree": 0}, "mean_difference": -0.41, "mean_absolute_difference_as_percent_of_the_mean_size": 55.9, "mean_absolute_difference_in_changes_between_members_as_percent_of_their_mean_size": 6.5}, "r²SCAN against HSE06": {"on_each_member's_sign": {"agree": 3, "disagree": 0}, "on_each_pair's_order": {"agree": 3, "disagree": 0}, "mean_difference": -0.223, "mean_absolute_difference_as_percent_of_the_mean_size": 30.5, "mean_absolute_difference_in_changes_between_members_as_percent_of_their_mean_size": 3.2}}}, {"quantity": "the formation energy of charge +2, in eV, with atoms exchanged with their elements and the Fermi level at the valence edge that each member names", "methods_and_checks": [{"for": ["-1.5%: one of the stack's own Si–Si bonds, 1.5 Å into the Si from interface 1, squeezed Si(001) under SiO₂ (at Si90), from the valence edge of Si"], "about": "Plane-wave PAW DFT, with waves that fade out about a cutoff of 510 eV and end at 561, the one k-point (¼, ¼, ¼) and 0.01 eV of Gaussian smearing. The meta-GGA r²SCAN and the screened hybrid HSE06 each relaxed all the atoms, at a fixed lattice. Each cell is a periodic stack of 200 to 350 atoms or so, and a charge's images are corrected for in a model of layered dielectrics. Each charge has the lowest form that a search found near that site with the charge kept at the defect. Where a level lies outside the stack's gap, one of its charges is only metastable, and may lie several eV over a form that gives its carrier to the bands. A layer's band edges are calculated apart, in the same functional on a k-mesh, and lined up by the potential at its inner atoms. They are the bulk material's, and lack a thin layer's confinement, though a monolayer's are those of the lone sheet. A crystal's have r²SCAN's shift from spin–orbit coupling, which nothing else has, and a glass's lie in the tails of its bands. Against 10 measured levels of dangling bonds at Si and SiC under SiO₂, HSE06 was 0.58 eV off on average (28% of the gap). That failed our check, as it did no better between like cases than predicting no change. On Si its +1/0 levels were on average 0.31 eV too low (28%), and its 0/−1 levels 0.13 eV too high (12%). On SiC those of a C adatom over a second-layer C, which may not be the measured centre, were 2.01 eV too high (62%). Against 46 measured levels of main-group defects in bulk crystals, placed in the middle of such stacks' channels, HSE06 gave a value for 43, and was 0.13 eV off on average (7% of the gap). That missed our marks, but beat predicting no change between like cases. Against 24 measured levels of transition metals placed likewise, HSE06 was 0.18 eV off on average (13% of the gap). That passed our check. Against 9 measured levels in insulators, which are less surely assigned, HSE06 gave a value for 7, and was 0.54 eV off on average (8% of the insulator's calculated gap), mostly too low. That missed our marks, but beat predicting no change between like cases. Against 36 measured valence offsets at insulators, HSE06 was 0.73 eV off on average (36% of their size), mostly too low. That missed our marks, but beat predicting no change between like cases. HSE06's isotropic hyperfine couplings were a median of 22% from 9 measured ones. That missed our marks, but beat predicting no change between like cases. On SiO₂ on squeezed Si(001): The disorder of so small a cell leaves a built-in field of about 0.5 V/nm in the film, in HSE06, which shifts its levels with depth."}, {"for": ["0%: one of the stack's own Si–Si bonds, 1.5 Å into the Si from interface 1, Si(001) under SiO₂ (at Si90), from the valence edge of Si"], "about": "Plane-wave PAW DFT, with waves that fade out about a cutoff of 510 eV and end at 561, the one k-point (¼, ¼, ¼) and 0.01 eV of Gaussian smearing. The meta-GGA r²SCAN and the screened hybrid HSE06 each relaxed all the atoms, at a fixed lattice. Each cell is a periodic stack of 200 to 350 atoms or so, and a charge's images are corrected for in a model of layered dielectrics. Each charge has the lowest form that a search found near that site with the charge kept at the defect. Where a level lies outside the stack's gap, one of its charges is only metastable, and may lie several eV over a form that gives its carrier to the bands. A layer's band edges are calculated apart, in the same functional on a k-mesh, and lined up by the potential at its inner atoms. They are the bulk material's, and lack a thin layer's confinement, though a monolayer's are those of the lone sheet. A crystal's have r²SCAN's shift from spin–orbit coupling, which nothing else has, and a glass's lie in the tails of its bands. Against 10 measured levels of dangling bonds at Si and SiC under SiO₂, HSE06 was 0.58 eV off on average (28% of the gap). That failed our check, as it did no better between like cases than predicting no change. On Si its +1/0 levels were on average 0.31 eV too low (28%), and its 0/−1 levels 0.13 eV too high (12%). On SiC those of a C adatom over a second-layer C, which may not be the measured centre, were 2.01 eV too high (62%). Against 46 measured levels of main-group defects in bulk crystals, placed in the middle of such stacks' channels, HSE06 gave a value for 43, and was 0.13 eV off on average (7% of the gap). That missed our marks, but beat predicting no change between like cases. Against 24 measured levels of transition metals placed likewise, HSE06 was 0.18 eV off on average (13% of the gap). That passed our check. Against 9 measured levels in insulators, which are less surely assigned, HSE06 gave a value for 7, and was 0.54 eV off on average (8% of the insulator's calculated gap), mostly too low. That missed our marks, but beat predicting no change between like cases. Against 36 measured valence offsets at insulators, HSE06 was 0.73 eV off on average (36% of their size), mostly too low. That missed our marks, but beat predicting no change between like cases. HSE06's isotropic hyperfine couplings were a median of 22% from 9 measured ones. That missed our marks, but beat predicting no change between like cases. On SiO₂ on Si(001) (model 3): The disorder of so small a cell leaves a built-in field of about 0.5 V/nm in the film, in HSE06, which shifts its levels with depth."}, {"for": ["+1.5%: one of the stack's own Si–Si bonds, 1.5 Å into the Si from interface 1, stretched Si(001) under SiO₂ (at Si90), from the valence edge of Si"], "about": "Plane-wave PAW DFT, with waves that fade out about a cutoff of 510 eV and end at 561, the one k-point (¼, ¼, ¼) and 0.01 eV of Gaussian smearing. The meta-GGA r²SCAN and the screened hybrid HSE06 each relaxed all the atoms, at a fixed lattice. Each cell is a periodic stack of 200 to 350 atoms or so, and a charge's images are corrected for in a model of layered dielectrics. Each charge has the lowest form that a search found near that site with the charge kept at the defect. Where a level lies outside the stack's gap, one of its charges is only metastable, and may lie several eV over a form that gives its carrier to the bands. A layer's band edges are calculated apart, in the same functional on a k-mesh, and lined up by the potential at its inner atoms. They are the bulk material's, and lack a thin layer's confinement, though a monolayer's are those of the lone sheet. A crystal's have r²SCAN's shift from spin–orbit coupling, which nothing else has, and a glass's lie in the tails of its bands. Against 10 measured levels of dangling bonds at Si and SiC under SiO₂, HSE06 was 0.58 eV off on average (28% of the gap). That failed our check, as it did no better between like cases than predicting no change. On Si its +1/0 levels were on average 0.31 eV too low (28%), and its 0/−1 levels 0.13 eV too high (12%). On SiC those of a C adatom over a second-layer C, which may not be the measured centre, were 2.01 eV too high (62%). Against 46 measured levels of main-group defects in bulk crystals, placed in the middle of such stacks' channels, HSE06 gave a value for 43, and was 0.13 eV off on average (7% of the gap). That missed our marks, but beat predicting no change between like cases. Against 24 measured levels of transition metals placed likewise, HSE06 was 0.18 eV off on average (13% of the gap). That passed our check. Against 9 measured levels in insulators, which are less surely assigned, HSE06 gave a value for 7, and was 0.54 eV off on average (8% of the insulator's calculated gap), mostly too low. That missed our marks, but beat predicting no change between like cases. Against 36 measured valence offsets at insulators, HSE06 was 0.73 eV off on average (36% of their size), mostly too low. That missed our marks, but beat predicting no change between like cases. HSE06's isotropic hyperfine couplings were a median of 22% from 9 measured ones. That missed our marks, but beat predicting no change between like cases. On SiO₂ on stretched Si(001): The disorder of so small a cell leaves a built-in field of about 0.5 V/nm in the film, in HSE06, which shifts its levels with depth."}], "members": [{"member": "-1.5%: one of the stack's own Si–Si bonds, 1.5 Å into the Si from interface 1, squeezed Si(001) under SiO₂ (at Si90), from the valence edge of Si", "note": "In r²SCAN charge 0 lies 0.26 eV lower, by its relaxation alone, once the clean stack itself has rebonded, which isn't counted here.", "HSE06": 1.21, "HISS": 1.0, "r²SCAN": 1.65}, {"member": "0%: one of the stack's own Si–Si bonds, 1.5 Å into the Si from interface 1, Si(001) under SiO₂ (at Si90), from the valence edge of Si", "HSE06": 1.39, "HISS": 1.21, "r²SCAN": 1.83}, {"member": "+1.5%: one of the stack's own Si–Si bonds, 1.5 Å into the Si from interface 1, stretched Si(001) under SiO₂ (at Si90), from the valence edge of Si", "HSE06": 1.83, "HISS": 1.64, "r²SCAN": 2.28}], "agreement": {"margin": 0.05, "all methods": {"on_each_member's_sign": {"agree": 3, "disagree": 0}, "on_each_pair's_order": {"agree": 3, "disagree": 0}}, "HISS against HSE06": {"on_each_member's_sign": {"agree": 3, "disagree": 0}, "on_each_pair's_order": {"agree": 3, "disagree": 0}, "mean_difference": -0.193, "mean_absolute_difference_as_percent_of_the_mean_size": 13.1, "mean_absolute_difference_in_changes_between_members_as_percent_of_their_mean_size": 4.8}, "r²SCAN against HSE06": {"on_each_member's_sign": {"agree": 3, "disagree": 0}, "on_each_pair's_order": {"agree": 3, "disagree": 0}, "mean_difference": 0.443, "mean_absolute_difference_as_percent_of_the_mean_size": 30.0, "mean_absolute_difference_in_changes_between_members_as_percent_of_their_mean_size": 1.6}}}]}